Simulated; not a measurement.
{"material": "amorphous SiO₂/largely crystalline HfO₂ with an oxide layer of 75% V and 25% Sn", "family": "dipole layers between amorphous silica and largely crystalline hafnia", "design": {"dopant": "Sn", "codopant": "V", "share": 75}, "added_cations_1e14_per_cm2": {"Sn": 1.81, "V": 5.44}, "method": "Learned potentials made this structure. NEP89 quenched the two films, and PET-MAD relaxed them, and then, with every mass set to 25 u, melted the middle of the stack at 5000 K, held it at 3200 K for 4.5 ps, cooled it to 1400 K in 9 ps and then to 100 K, and relaxed it. r²SCAN at 500 eV (PAW, Γ point, dipole correction) then relaxed it for up to 12 steps, towards 0.12 eV/Å. Atoms tagged 0 stayed where the potentials put them, and those tagged 2 moved as one body. The undoped stacks' and crystalline oxides' values were calculated beforehand in the DFT code, with the same PAW files. A threshold shift is the vacuum step of a blank, which is the same stack with a layer of HfO₂, less this stack's.", "check_against_measurements": "This method missed its check: for six elements, differences between mean shifts were 0.32 V off, where 0.25 was allowed and predicting no change gives 0.44. That supports a large change's direction, and not its size. The other quantities are unchecked. No measured shift was compared for Sn. No measured shift was compared for V.", "limits": "There is no silicon channel, gate metal or fixed charge, and the layer was put at the interface by hand. The potentials have no explicit long-range electrostatics. PET-MAD's energies favour large dipoles more than r²SCAN's do, so it probably exaggerates differences between layers. The slab's free faces can set its gap. The melt's height is fixed by an assumed volume for each oxide, which the added thickness mostly repeats.", "note": "This is one small glass. Its step scatters from glass to glass by 0.6 to 1.2 V, depending on the layer, so only the mean of many is a prediction. A state's shares are as the DFT code divides it among the atoms, and another division would give other shares.", "zero_of_the_shifts": "The blank only adds HfO₂ to HfO₂, which should shift nothing, yet its vacuum step lies 0.26 ± 0.05 V from that of the stack with no layer, for an unknown cause. So the zero of these shifts is unsure by about that much, and those from the blank were mostly more negative than the measured ones. This layer's mean shift is negative from the blank and positive from the stack with no layer, so the calculation doesn't show which way it moves a threshold.", "threshold_shift_of_all_cells_V": {"mean": -0.144, "standard_error": 0.078, "cells": 119, "mean_from_the_stack_with_no_layer": 0.134}, "r2SCAN": {"vacuum_step_hafnia_less_silica_eV": -1.363, "slab_gap_eV": 2.01, "highest_filled_state_shares": {"O": 0.92, "Si": 0.0, "Hf": 0.04, "V": 0.03, "Sn": 0.01}, "lowest_empty_state_shares": {"O": 0.24, "Si": 0.0, "Hf": 0.02, "V": 0.73, "Sn": 0.0}, "threshold_shift_V": -0.581, "largest_force_left_eV_per_angstrom": 0.148, "dopants": {"Sn": {"effective_coordination_number": 4.81, "oxygen_bond_angstrom": 2.01, "share_of_its_oxygens_on_Si": 0.5, "share_of_its_oxygens_on_Hf": 0.3}, "V": {"effective_coordination_number": 3.87, "oxygen_bond_angstrom": 1.723, "share_of_its_oxygens_on_Si": 0.27, "share_of_its_oxygens_on_Hf": 0.45}}, "Si_O_Si_bridges": 42, "oxygens_on_one_Si": 12, "O_O_bonds": 0}, "structure_from_the_learned_potentials": {"cell_angstrom": [10.5, 10.5, 30.0], "elements": "O O O O O Si Si O Si Si Si Si O O O O O O Si O O O Si O Si Si O Si Si O O O O O O Si O O O O Si O O O O Si Si Si O O O Si Si Si O O O O O O O Si O O O Si O O Si Si O O Hf Hf O Hf Hf O Hf O O O O O Hf O O O O Hf O O Hf Hf Hf Hf Hf O Hf O O Hf Hf O O O O O O O O Hf O O Hf O Hf O O O O O Hf O O Hf O O O O O Hf O O O O Hf O Hf O O O Hf O O O O V O O O V V O V Sn V Sn V O O O O O O O O O O O O", "tags": "111000101010110100111100010011000101110011101011010100111101110001110000212121122211121111122121111122212111222222222221211111122122211121121222111111111111111111111111111", "positions_angstrom": [[7.847, 0.411, 10.232], [1.401, 7.929, 9.863], [7.845, 9.127, 12.198], [3.056, 2.138, 5.369], [9.836, 2.84, 7.662], [6.588, 8.017, 8.619], [8.249, 7.915, 11.082], [6.633, 6.939, 7.415], [2.364, 9.246, 10.017], [5.746, 5.693, 6.927], [5.569, 3.631, 11.527], [9.728, 3.36, 6.108], [9.391, 8.817, 10.284], [1.156, 2.206, 12.254], [7.892, 8.933, 8.464], [1.548, 10.413, 10.769], [4.562, 0.267, 6.536], [6.863, 2.815, 7.602], [5.608, 7.509, 14.288], [7.208, 4.694, 14.672], [5.418, 2.686, 12.861], [6.907, 7.52, 10.172], [1.737, 2.535, 6.203], [1.404, 1.349, 7.279], [3.181, 6.99, 6.782], [1.854, 6.481, 9.313], [0.522, 5.616, 8.611], [4.098, 9.515, 7.403], [8.204, 0.211, 11.805], [2.159, 9.043, 13.44], [2.936, 9.624, 8.555], [5.341, 8.984, 8.292], [10.031, 4.957, 6.233], [9.764, 0.562, 11.94], [1.696, 6.51, 6.381], [0.594, 1.134, 11.217], [3.523, 8.879, 11.091], [2.925, 6.748, 12.553], [3.284, 7.019, 8.417], [5.412, 4.876, 8.288], [0.927, 9.196, 14.471], [0.346, 1.858, 9.786], [9.791, 4.024, 13.146], [1.871, 3.975, 6.971], [4.334, 4.654, 11.721], [6.883, 3.196, 6.007], [2.868, 5.276, 11.931], [0.794, 3.393, 13.332], [3.531, 8.483, 6.28], [1.918, 4.497, 12.949], [0.426, 2.668, 5.247], [3.3, 8.295, 12.582], [5.512, 3.273, 8.402], [0.095, 1.511, 8.234], [8.881, 6.638, 11.831], [4.905, 6.083, 14.629], [2.27, 5.419, 10.432], [9.716, 1.796, 16.502], [6.562, 4.777, 5.878], [0.725, 0.282, 14.778], [7.336, 1.114, 12.755], [8.742, 9.955, 9.257], [9.449, 0.382, 8.137], [4.343, 6.039, 6.202], [8.344, 2.953, 5.4], [6.215, 1.621, 13.804], [5.481, 2.944, 10.017], [4.748, 8.397, 13.276], [0.892, 5.282, 7.073], [4.426, 1.811, 6.16], [4.299, 2.592, 7.583], [5.72, 2.302, 5.312], [7.384, 1.764, 24.323], [0.214, 2.586, 20.585], [2.131, 0.62, 24.742], [0.434, 7.877, 20.702], [3.883, 1.771, 24.322], [5.612, 4.135, 21.026], [9.085, 10.45, 19.393], [2.128, 5.874, 24.75], [0.381, 3.024, 22.744], [9.131, 8.314, 24.692], [0.297, 8.856, 18.938], [2.285, 6.894, 21.013], [3.995, 2.656, 20.544], [5.636, 0.62, 24.746], [1.068, 2.854, 14.826], [9.218, 6.782, 20.759], [3.941, 9.255, 19.055], [5.621, 0.036, 19.273], [8.955, 1.502, 20.843], [0.378, 5.549, 22.936], [3.879, 7.024, 24.32], [2.206, 0.158, 19.271], [9.132, 9.682, 23.214], [7.432, 2.779, 20.603], [7.442, 7.873, 20.655], [0.325, 0.934, 19.381], [7.87, 0.903, 16.592], [2.182, 1.75, 20.733], [9.129, 5.872, 24.753], [0.38, 1.767, 24.323], [5.632, 9.685, 23.217], [3.904, 1.232, 19.035], [5.631, 5.876, 24.75], [2.361, 4.289, 20.797], [5.546, 9.427, 21.098], [7.294, 9.29, 19.283], [7.384, 0.299, 22.925], [5.63, 3.062, 24.697], [9.132, 3.059, 24.706], [2.13, 9.688, 23.214], [2.128, 8.315, 24.686], [0.38, 8.275, 22.733], [7.382, 7.021, 24.322], [0.38, 0.302, 22.928], [9.131, 4.431, 23.231], [7.39, 3.022, 22.744], [5.627, 8.316, 24.692], [1.445, 0.422, 17.25], [3.882, 8.276, 22.734], [10.041, 8.753, 13.675], [9.174, 5.286, 19.235], [3.445, 9.843, 16.042], [0.729, 6.169, 19.455], [5.802, 5.394, 19.348], [2.087, 9.429, 20.984], [7.386, 8.271, 22.736], [3.88, 5.548, 22.937], [7.906, 10.01, 14.922], [3.884, 0.302, 22.93], [5.631, 4.436, 23.228], [2.133, 3.062, 24.698], [9.016, 9.854, 17.344], [9.082, 4.092, 21.15], [2.24, 2.635, 17.093], [0.379, 7.023, 24.32], [10.446, 3.7, 19.041], [4.0, 8.031, 20.644], [9.13, 0.615, 24.744], [9.218, 9.296, 21.081], [7.383, 5.548, 22.936], [2.128, 4.435, 23.226], [3.883, 3.024, 22.74], [5.676, 6.844, 20.882], [7.42, 4.053, 19.073], [3.888, 6.383, 19.265], [8.4, 8.556, 14.268], [5.93, 5.438, 17.093], [9.643, 6.284, 17.6], [7.575, 1.271, 18.628], [4.977, 9.996, 15.728], [3.315, 3.83, 17.28], [4.396, 3.729, 15.821], [0.828, 1.479, 16.068], [8.183, 5.15, 12.954], [5.729, 4.86, 15.571], [10.058, 8.114, 17.154], [2.309, 5.609, 19.66], [7.388, 6.547, 19.105], [5.848, 0.179, 17.096], [5.128, 0.493, 14.269], [8.73, 7.662, 15.601], [2.382, 5.159, 17.713], [0.997, 8.313, 15.819], [4.31, 3.761, 18.764], [5.71, 8.367, 15.648], [5.756, 1.569, 20.667], [7.099, 7.235, 13.696], [6.946, 2.056, 15.186], [6.994, 4.387, 11.614]]}, "structure_after_r2SCAN": {"cell_angstrom": [10.5, 10.5, 30.0], "elements": "O O O O O Si Si O Si Si Si Si O O O O O O Si O O O Si O Si Si O Si Si O O O O O O Si O O O O Si O O O O Si Si Si O O O Si Si Si O O O O O O O Si O O O Si O O Si Si O O Hf Hf O Hf Hf O Hf O O O O O Hf O O O O Hf O O Hf Hf Hf Hf Hf O Hf O O Hf Hf O O O O O O O O Hf O O Hf O Hf O O O O O Hf O O Hf O O O O O Hf O O O O Hf O Hf O O O Hf O O O O V O O O V V O V Sn V Sn V O O O O O O O O O O O O", "tags": "111000101010110100111100010011000101110011101011010100111101110001110000212121122211121111122121111122212111222222222221211111122122211121121222111111111111111111111111111", "positions_angstrom": [[7.934, 0.339, 10.255], [1.503, 7.865, 9.966], [8.184, 8.986, 12.153], [3.056, 2.138, 5.369], [9.836, 2.84, 7.662], [6.588, 8.017, 8.619], [8.464, 7.808, 10.932], [6.633, 6.939, 7.415], [2.435, 9.212, 10.031], [5.746, 5.693, 6.927], [5.777, 3.62, 11.495], [9.728, 3.36, 6.108], [9.546, 8.783, 10.135], [1.342, 2.187, 12.191], [7.892, 8.933, 8.464], [1.611, 10.348, 10.822], [4.562, 0.267, 6.536], [6.863, 2.815, 7.602], [6.123, 7.422, 13.957], [7.528, 4.55, 14.555], [5.63, 2.698, 12.85], [7.019, 7.486, 10.151], [1.737, 2.535, 6.203], [1.404, 1.349, 7.279], [3.181, 6.99, 6.782], [1.898, 6.439, 9.324], [0.522, 5.616, 8.611], [4.098, 9.515, 7.403], [8.328, 0.126, 11.804], [2.795, 9.057, 13.473], [2.936, 9.624, 8.555], [5.341, 8.984, 8.292], [10.031, 4.957, 6.233], [9.843, 0.616, 11.979], [1.696, 6.51, 6.381], [0.692, 1.11, 11.219], [3.721, 8.91, 10.963], [3.133, 6.763, 12.406], [3.284, 7.019, 8.417], [5.412, 4.876, 8.288], [1.455, 9.163, 14.358], [0.393, 1.799, 9.783], [10.082, 4.041, 13.114], [1.871, 3.975, 6.971], [4.598, 4.714, 11.661], [6.883, 3.196, 6.007], [3.101, 5.269, 11.834], [1.075, 3.388, 13.272], [3.531, 8.483, 6.28], [2.21, 4.468, 12.88], [0.426, 2.668, 5.247], [3.71, 8.244, 12.426], [5.512, 3.273, 8.402], [0.095, 1.511, 8.234], [9.186, 6.504, 11.516], [5.324, 6.123, 14.507], [2.418, 5.333, 10.36], [10.198, 1.707, 16.428], [6.562, 4.777, 5.878], [1.193, 0.248, 14.622], [7.278, 0.841, 12.707], [8.79, 9.926, 9.224], [9.449, 0.382, 8.137], [4.343, 6.039, 6.202], [8.344, 2.953, 5.4], [6.35, 1.576, 13.788], [5.569, 2.92, 10.006], [5.264, 8.19, 12.85], [0.892, 5.282, 7.073], [4.426, 1.811, 6.16], [4.299, 2.592, 7.583], [5.72, 2.302, 5.312], [7.938, 1.638, 24.139], [0.77, 2.482, 20.404], [2.685, 0.495, 24.558], [0.965, 7.788, 20.505], [4.437, 1.645, 24.138], [6.157, 4.022, 20.843], [9.64, 10.352, 19.215], [2.682, 5.749, 24.566], [0.934, 2.898, 22.56], [9.685, 8.188, 24.508], [0.728, 8.762, 18.733], [2.809, 6.76, 20.874], [4.546, 2.547, 20.368], [6.189, 0.495, 24.562], [1.417, 2.839, 14.75], [9.77, 6.661, 20.571], [4.49, 9.16, 18.902], [6.17, -0.075, 19.137], [9.503, 1.39, 20.658], [0.932, 5.424, 22.751], [4.432, 6.899, 24.136], [2.768, 0.074, 19.08], [9.685, 9.556, 23.029], [7.978, 2.663, 20.414], [7.987, 7.758, 20.481], [0.881, 0.839, 19.205], [8.362, 0.822, 16.436], [2.741, 1.629, 20.557], [9.682, 5.747, 24.569], [0.934, 1.641, 24.139], [6.186, 9.56, 23.033], [4.469, 1.14, 18.847], [6.184, 5.751, 24.565], [2.866, 4.172, 20.617], [6.087, 9.299, 20.926], [7.85, 9.198, 19.14], [7.937, 0.173, 22.741], [6.184, 2.937, 24.513], [9.686, 2.933, 24.521], [2.684, 9.562, 23.03], [2.681, 8.19, 24.502], [0.934, 8.15, 22.549], [7.935, 6.896, 24.138], [0.934, 0.177, 22.743], [9.684, 4.306, 23.046], [7.944, 2.896, 22.56], [6.181, 8.191, 24.508], [1.981, 0.331, 17.068], [4.435, 8.151, 22.55], [10.634, 8.67, 13.466], [9.714, 5.174, 19.052], [4.003, 9.382, 16.15], [1.293, 6.145, 19.2], [6.335, 5.295, 19.174], [2.617, 9.302, 20.772], [7.939, 8.145, 22.552], [4.434, 5.423, 22.753], [8.646, 10.017, 14.67], [4.438, 0.177, 22.746], [6.185, 4.311, 23.043], [2.686, 2.936, 24.513], [9.453, 9.745, 17.154], [9.626, 3.973, 20.958], [2.725, 2.535, 16.933], [0.933, 6.898, 24.135], [11.018, 3.613, 18.87], [4.524, 7.918, 20.469], [9.683, 0.49, 24.559], [9.78, 9.185, 20.902], [7.936, 5.423, 22.752], [2.682, 4.309, 23.042], [4.436, 2.898, 22.556], [6.207, 6.737, 20.7], [7.959, 3.961, 18.891], [4.396, 6.292, 19.093], [8.979, 8.528, 14.022], [6.34, 5.413, 16.979], [10.13, 6.169, 17.392], [8.088, 1.188, 18.468], [5.41, 9.871, 15.652], [3.802, 3.74, 17.124], [4.841, 3.671, 15.636], [1.303, 1.424, 15.942], [8.479, 5.131, 12.807], [6.105, 4.862, 15.441], [10.486, 8.007, 16.954], [2.836, 5.522, 19.503], [7.922, 6.452, 18.93], [6.385, -0.017, 16.971], [5.194, 0.55, 14.347], [9.209, 7.573, 15.347], [2.89, 5.069, 17.532], [1.468, 8.274, 15.692], [4.811, 3.668, 18.602], [6.391, 8.473, 15.146], [6.301, 1.459, 20.518], [7.607, 6.985, 13.463], [7.276, 1.898, 15.08], [7.247, 4.291, 11.544]]}, "run_times": ["melt and quench of 2 cells with the learned potential PET-MAD, 64 runs (171 atoms): 2,137 to 6,844 s each on 4 vCPUs (AMD EPYC, Intel Xeon).", "r²SCAN relaxation, 128 runs (171 atoms): 112 to 1,856 s each on 16 vCPUs (AMD EPYC, Intel Xeon).", "HSE06 single point, 4 runs (171 atoms): 634 to 1,281 s each on 16 vCPUs (AMD EPYC, Intel Xeon)."]}